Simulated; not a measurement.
{"material": "GaSe on MoSi₂N₄", "family": "stacked monolayers of unlike semiconductors", "design": {"first": "MoSi2N4", "second": "GaSe"}, "what": "The band offsets of one monolayer on another. The barrier for an electron is the second sheet's conduction edge less the first's, and for a hole the first's valence edge less the second's. Where a sheet's two faces are of different elements, the one named last faces the other sheet. A polar sheet's free structure may be given either way up. No sheet's stability was tested. Structures are Cartesian, in Å.", "method": "Each free sheet is relaxed in r²SCAN+rVV10 within its structure type, after a rough relaxation in PBEsol. Its band edges against the vacuum are HSE06's, with r²SCAN's shift by spin–orbit coupling. A slightly strained common cell, relaxed in r²SCAN+rVV10, adds the dipole that joining makes. It stands for a twisted or incommensurate stack, on which the spacing and binding depend. The sheets' mixing of states and screening of each other are left out, as are excitons, and an alloy is one ordered cell. All is in VASP, without spin polarisation.", "check_against_measurements": {"summary": "No barrier for electrons was scored against a measurement in this family. Five between dichalcogenides of Mo, W or Pt were missed by 0.07 eV on average (Baranowski 2017, Li 2021, Catanzaro 2023, Zhao 2024, Zhang 2025). The one that was found for another sheet, from MoS₂ into BN, is converted from two measurements for holes that disagree (Xing 2020, Huberich 2026), and the calculation is 1.3 eV under their mean. The barrier for holes failed its check, mostly through doubtful measurements that it missed by up to 2.8 eV, as from WSe₂ into SnS₂ (Zribi 2019). It was 0.4 to 0.5 eV too small into BN from three dichalcogenides (Ulstrup 2019, Sushko 2020, Magorrian 2022), and 0.4 too large from MoSe₂ into PbI₂ (Xiao 2020). From WS₂ into GaS it is 0.97 eV, against 0.58 for stoichiometric GaS and 0.92 for a sulphur-poor film (Lu 2021). The least change below is a guess from those misses. No binding energy was checked.", "properties": {"barrier for electrons": {"bar": "unchecked", "least_change_taken_as_resolved": "0.6 eV"}}, "failed": {"barrier for holes": "an error in a change of 1.12 eV, against a bar of 0.35 and 1.07 for predicting no change, mostly through three doubtful measurements among nine"}}, "caution": "Some of these results are doubtful; see the notes after them.", "first": {"name": "MoSi2N4", "formula": "MoSi2N4", "structure_type": "seven planes, like MoSi₂N₄", "edges_against_the_facing_vacuum_eV": {"r2SCAN": {"valence": -5.444, "conduction": -3.516}, "HSE06": {"valence": -5.892, "conduction": -3.493}, "HSE06_with_spin_orbit_shift": {"valence": -5.893, "conduction": -3.497}}, "edges_in_this_cell's_zone": ["Γ", "K"], "gap_eV": 2.396, "least_direct_gap_eV": 2.538, "vacuum_rise_from_far_to_facing_side_eV": -0.0, "before_relaxing": {"symbols": ["N", "Si", "N", "Mo", "N", "Si", "N"], "cell": [[2.9484, 0.0, 0.0], [-1.4742, 2.553389, 0.0], [0.0, 0.0, 21.283563]], "positions": [[1.4742, 0.85113, 7.0], [0.0, 1.70226, 7.643982], [0.0, 1.70226, 9.463982], [0.0, 0.0, 10.641782], [0.0, 1.70226, 11.819581], [0.0, 1.70226, 13.639581], [1.4742, 0.85113, 14.283563]]}, "relaxed": {"symbols": ["N", "Si", "N", "Mo", "N", "Si", "N"], "cell": [[2.891217, 0.0, 0.0], [-1.445609, 2.503867, 0.0], [0.0, 0.0, 20.957404]], "positions": [[1.445609, 0.834622, 7.0], [0.0, 1.669245, 7.495911], [0.0, 1.669245, 9.231317], [0.0, -0.0, 10.478702], [0.0, 1.669245, 11.726088], [0.0, 1.669245, 13.461494], [1.445609, 0.834622, 13.957404]]}}, "second": {"name": "GaSe", "formula": "GaSe", "structure_type": "like GaSe, with pairs of bonded cations", "edges_against_the_facing_vacuum_eV": {"r2SCAN": {"valence": -6.069, "conduction": -3.491}, "HSE06": {"valence": -6.356, "conduction": -3.353}, "HSE06_with_spin_orbit_shift": {"valence": -6.333, "conduction": -3.35}}, "edges_in_this_cell's_zone": ["0.28 Å⁻¹ from Γ", "Γ"], "gap_eV": 2.983, "least_direct_gap_eV": 3.05, "vacuum_rise_from_far_to_facing_side_eV": 0.0, "before_relaxing": {"symbols": ["Se", "Ga", "Ga", "Se"], "cell": [[3.7268, 0.0, 0.0], [-1.8634, 3.227503, 0.0], [0.0, 0.0, 18.655148]], "positions": [[0.0, 2.151669, 7.0], [0.0, 0.0, 8.107574], [0.0, 0.0, 10.547574], [0.0, 2.151669, 11.655148]]}, "relaxed": {"symbols": ["Se", "Ga", "Ga", "Se"], "cell": [[3.751026, 0.0, 0.0], [-1.875513, 3.248484, 0.0], [0.0, 0.0, 18.760122]], "positions": [[-0.0, 2.165656, 7.0], [-0.0, 0.0, 8.164081], [-0.0, 0.0, 10.596041], [-0.0, 2.165656, 11.760122]]}}, "alignment": "type I, with both carriers lowest in MoSi₂N₄", "barriers_from_first_into_second_eV": {"electron": 0.253, "hole": 0.334}, "stack": {"principal_strains": [[-0.0096, -0.0096], [0.0099, 0.0099]], "spacing_A": 3.428, "rigid_binding_meV_per_A2": 15.92, "rise_of_second_sheet_by_the_dipole_eV": 0.106, "before_relaxing": {"symbols": ["N", "Si", "N", "Mo", "N", "Si", "N", "N", "Si", "N", "Mo", "N", "Si", "N", "N", "Si", "N", "Mo", "N", "Si", "N", "N", "Si", "N", "Mo", "N", "Si", "N", "N", "Si", "N", "Mo", "N", "Si", "N", "N", "Si", "N", "Mo", "N", "Si", "N", "N", "Si", "N", "Mo", "N", "Si", "N", "Se", "Ga", "Ga", "Se", "Se", "Ga", "Ga", "Se", "Se", "Ga", "Ga", "Se", "Se", "Ga", "Ga", "Se"], "cell": [[7.576104, 0.0, 0.0], [-3.788052, 6.5611, 0.0], [0.0, 0.0, 28.849526]], "positions": [[3.788053, 2.187034, 7.0], [3.246902, 0.624867, 7.495911], [3.246902, 0.624867, 9.231317], [4.870353, 0.9373, 10.478702], [3.246902, 0.624867, 11.726088], [3.246902, 0.624867, 13.461494], [3.788053, 2.187034, 13.957404], [3.246902, 4.998934, 7.0], [2.705751, 3.436767, 7.495911], [2.705751, 3.436767, 9.231317], [4.329203, 3.7492, 10.478702], [2.705751, 3.436767, 11.726088], [2.705751, 3.436767, 13.461494], [3.246902, 4.998934, 13.957404], [1.082301, 3.124334, 7.0], [0.54115, 1.562167, 7.495911], [0.54115, 1.562167, 9.231317], [2.164601, 1.8746, 10.478702], [0.54115, 1.562167, 11.726088], [0.54115, 1.562167, 13.461494], [1.082301, 3.124334, 13.957404], [6.493804, 1.249734, 7.0], [2.164601, 6.248667, 7.495911], [2.164601, 6.248667, 9.231317], [0.0, 0.0, 10.478702], [2.164601, 6.248667, 11.726088], [2.164601, 6.248667, 13.461494], [6.493804, 1.249734, 13.957404], [0.541151, 5.936234, 7.0], [-0.0, 4.374067, 7.495911], [-0.0, 4.374067, 9.231317], [1.623451, 4.6865, 10.478702], [-0.0, 4.374067, 11.726088], [-0.0, 4.374067, 13.461494], [0.541151, 5.936234, 13.957404], [-1.623451, 4.061634, 7.0], [5.411503, 2.499467, 7.495911], [5.411503, 2.499467, 9.231317], [-0.54115, 2.8119, 10.478702], [5.411503, 2.499467, 11.726088], [5.411503, 2.499467, 13.461494], [-1.623451, 4.061634, 13.957404], [1.623451, 0.312434, 7.0], [-2.705752, 5.311367, 7.495911], [-2.705752, 5.311367, 9.231317], [-1.0823, 5.6238, 10.478702], [-2.705752, 5.311367, 11.726088], [-2.705752, 5.311367, 13.461494], [1.623451, 0.312434, 13.957404], [0.31, 2.357033, 21.849526], [-1.584026, 3.45055, 20.685445], [-1.584026, 3.45055, 18.253485], [0.31, 2.357033, 17.089404], [4.098052, 2.357033, 21.849526], [2.204026, 3.45055, 20.685445], [2.204026, 3.45055, 18.253485], [4.098052, 2.357033, 17.089404], [-1.584026, 5.637583, 21.849526], [0.31, 0.17, 20.685445], [0.31, 0.17, 18.253485], [-1.584026, 5.637583, 17.089404], [2.204026, 5.637583, 21.849526], [4.098052, 0.17, 20.685445], [4.098052, 0.17, 18.253485], [2.204026, 5.637583, 17.089404]]}, "relaxed": {"symbols": ["N", "Si", "N", "Mo", "N", "Si", "N", "N", "Si", "N", "Mo", "N", "Si", "N", "N", "Si", "N", "Mo", "N", "Si", "N", "N", "Si", "N", "Mo", "N", "Si", "N", "N", "Si", "N", "Mo", "N", "Si", "N", "N", "Si", "N", "Mo", "N", "Si", "N", "N", "Si", "N", "Mo", "N", "Si", "N", "Se", "Ga", "Ga", "Se", "Se", "Ga", "Ga", "Se", "Se", "Ga", "Ga", "Se", "Se", "Ga", "Ga", "Se"], "cell": [[7.576104, 0.0, 0.0], [-3.788052, 6.5611, 0.0], [0.0, 0.0, 29.14494]], "positions": [[3.788402, 2.186644, 7.0], [3.247365, 0.623969, 7.505859], [3.247293, 0.624499, 9.238555], [4.870848, 0.936742, 10.493079], [3.246944, 0.623199, 11.745332], [3.246509, 0.623832, 13.477304], [3.787, 2.185748, 13.973071], [3.247346, 4.998926, 7.000401], [2.705375, 3.436625, 7.505786], [2.706157, 3.436497, 9.238481], [4.329911, 3.748994, 10.492561], [2.705859, 3.437085, 11.743994], [2.706159, 3.436863, 13.475234], [3.24993, 4.997287, 13.982768], [1.082802, 3.124078, 7.000124], [0.541531, 1.561667, 7.506374], [0.541123, 1.561463, 9.238838], [2.164628, 1.8743, 10.492622], [0.540599, 1.5619, 11.747498], [0.541022, 1.563054, 13.479812], [1.08467, 3.12645, 13.98138], [6.494284, 1.249095, 7.000495], [2.1653, 6.248138, 7.506346], [2.165422, 6.248277, 9.238964], [0.000322, -0.000303, 10.49368], [2.165266, 6.248031, 11.748358], [2.165141, 6.24775, 13.481218], [6.49327, 1.248956, 13.986969], [0.541239, 5.936091, 7.000097], [0.000506, 4.373625, 7.506951], [0.000374, 4.373712, 9.238785], [1.623806, 4.686391, 10.492617], [-2.7e-05, 4.374221, 11.746268], [0.000347, 4.373977, 13.478659], [0.540166, 5.936238, 13.986536], [-1.623265, 4.060962, 7.000084], [5.412243, 2.499324, 7.506008], [5.411906, 2.49902, 9.238609], [-0.540823, 2.811591, 10.492736], [5.41273, 2.499322, 11.745871], [5.411987, 2.499006, 13.478409], [-1.622684, 4.059593, 13.986255], [1.623421, 0.311968, 7.000437], [-2.705717, 5.311245, 7.506344], [-2.705598, 5.311535, 9.238814], [-1.082019, 5.623461, 10.492248], [-2.704513, 5.311504, 11.747199], [-2.704515, 5.311012, 13.479478], [1.622695, 0.314006, 13.984068], [0.30936, 2.357626, 22.144466], [-1.584775, 3.45198, 20.995857], [-1.584837, 3.452428, 18.560762], [0.307896, 2.355569, 17.40997], [4.097147, 2.358018, 22.144031], [2.202595, 3.451796, 20.995832], [2.201968, 3.451945, 18.558855], [4.100112, 2.359438, 17.415105], [-1.585064, 5.638447, 22.14494], [0.308867, 0.170804, 20.995667], [0.308602, 0.171022, 18.558995], [-1.584456, 5.637259, 17.409152], [2.203011, 5.638467, 22.144447], [4.096365, 0.170988, 20.995762], [4.096867, 0.170529, 18.559961], [2.201016, 5.640228, 17.409155]]}}, "notes_on_the_results": {"warnings": ["One barrier is too near zero for this method to settle the type of alignment."]}, "run_times": ["r²SCAN+rVV10 relaxation of a free sheet in VASP, on 11×11 k-points (7 atoms): 274 s on 16 vCPUs (AMD EPYC).", "r²SCAN and HSE06 bands of a free sheet in VASP, on 18×18 k-points (7 atoms): 652 s on 16 vCPUs (AMD EPYC).", "r²SCAN bands of a free sheet with spin–orbit coupling in VASP, on 36×36 k-points (7 atoms): 865 s on 16 vCPUs (AMD EPYC).", "r²SCAN+rVV10 relaxation of a free sheet in VASP, on 9×9 k-points (4 atoms): 320 s on 16 vCPUs (AMD EPYC).", "r²SCAN and HSE06 bands of a free sheet in VASP, on 12×12 k-points (4 atoms): 232 s on 16 vCPUs (AMD EPYC).", "r²SCAN bands of a free sheet with spin–orbit coupling in VASP, on 24×24 k-points (4 atoms): 278 s on 16 vCPUs (AMD EPYC).", "r²SCAN+rVV10 search for the stack's spacing in VASP, on 3×3 k-points (65 atoms): 1,754 s on 16 vCPUs (AMD EPYC).", "r²SCAN+rVV10 relaxation of the stack in VASP, on 3×3 k-points (65 atoms): 1,278 s on 16 vCPUs (AMD EPYC).", "r²SCAN+rVV10 energy and dipole of the stack in VASP, on 3×3 k-points (65 atoms): 573 s on 16 vCPUs (AMD EPYC).", "r²SCAN+rVV10 energy and dipole of the stack's lower sheet in VASP, on 3×3 k-points (49 atoms): 804 s on 16 vCPUs (Intel Xeon).", "r²SCAN+rVV10 energy and dipole of the stack's upper sheet in VASP, on 3×3 k-points (16 atoms): 230 s on 16 vCPUs (AMD EPYC)."]}